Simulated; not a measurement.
{"formula": "BaAgSF", "space_group": "P4/nmm", "property": "self-trapping of a carrier as a small polaron", "of": {"carrier": "hole"}, "method": {"name": "r²SCAN supercell at one k-point, searched from several distortions in PBEsol, with the carrier's self-interaction avoided by taking its energy from an orbital of the distorted, neutral cell and its forces from a run with a twentieth of it", "program": "VASP 6.6.1, with our DFT code for the permittivities", "known_error": "In 34 cases in oxides and halides, of which only three were free holes, it agreed with measurement on whether a carrier traps itself."}, "notes": ["A starting distortion around a single atom was calculated for S, Ag and F, and for no other element.", "The remaining notes are on the crystal's structure and ground state.", "r²SCAN puts Cu's and Ag's filled d levels too high, so such a compound's gap is typically 0.6 to 1.1 eV too narrow, and can close."], "values": {"trapping_energy_eV": 0.0}, "structure": {"origin_choice": 2, "cell": {"a": 4.245, "c": 9.37}, "sites": [["Ag", "2a", 0.75, 0.25, 0], ["Ba", "2c", 0.25, 0.25, 0.3339], ["S", "2c", 0.25, 0.25, 0.8239], ["F", "2b", 0.75, 0.25, 0.5]], "relaxed_in": "r²SCAN", "starting_structure": "a calculated one from the Materials Project"}, "ground_state": {"method": "r²SCAN", "program": "our DFT code", "energy_above_hull_meV_per_atom": 0, "magnetic_order": "none"}, "notes_on_the_results": {"notes": ["The supercell has 48 atoms, and its images lie 9.5 Å apart. In that cell, at one mean-value k-point, away from Γ, VASP relaxed four starting distortions with PBEsol, in which none bound the hole, and then the likeliest of them with r²SCAN. In r²SCAN, at that k-point, the undistorted cell's highest filled orbital is 56% on S and 40% on Ag, counting only what lies within spheres about the atoms.", "No self-trapped hole was found. From the likeliest starting structure it spread too far to count as localised in both functionals, even when the forces that it exerts on the atoms were artificially increased. So the trapping energy is given as 0. A large polaron, wider than the cell, isn't ruled out."]}, "run_times": {"this_property": ["Our DFT code, r²SCAN single point (8 atoms, 64 k-points): 4 s on 4 vCPUs (Intel Xeon 6975P-C).", "Our DFT code, r²SCAN DFPT Γ-point phonons, permittivity and Born charges with their ground state (8 atoms, 100 k-points, further k-points of its own for the field's response): 27 s on 16 vCPUs (AMD EPYC)."]}}